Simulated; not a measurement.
{"formula": "Ba2MgSeO6", "space_group": "Fm-3m", "property": "lattice thermal conductivity", "of": {"temperature_K": 600}, "method": {"name": "the phonons' Boltzmann equation with three-phonon, four-phonon and isotope scattering, and wave-like tunnelling between branches, on forces from r²SCAN", "program": "The DFT code, phono3py 4.13 and FourPhonon 1.3, with our own scripts for the force constants", "known_error": "In our test of r²SCAN near 300 K on 7 crystals with such strongly damped phonons, it was typically a factor of 1.4 from the measured value, and mostly too low."}, "notes": ["The crystal is taken as perfectly ordered, and any mixing of its elements on one kind of site, as in a solid solution, would usually lower the conductivity, and greatly if their masses differ widely.", "The conductivity is a mean over directions, for the perfect lattice as it is at 0 K, whether or not that survives to this temperature.", "The force constants were fitted to the forces in 52 randomly displaced supercells, with Born charges found by perturbation theory with r²SCAN.", "The strongest bonds set the cubic forces' share, which says little of a loosely held atom.", "The carriers' medians are weighted by the heat that each mode carries, and that of the free path needn't be the product of the other two. These medians follow whichever modes still carry the heat, so more scattering can raise them.", "Branches are counted from the lowest at each wavevector.", "The phonons' mesh has 729 wavevectors, and a listed mode's share of the heat is that of all its equivalent wavevectors together. The modes nearest Γ also stand for the longer waves that the mesh misses, so their shares, and those of the lowest frequencies, depend on the mesh. The four-phonon rates are sampled at random, so the lifetime and share of a mode that is scattered mostly that way can be far off.", "Tunnelling between branches is in the conductivity, and is left out of the shares of the heat and of the medians.", "Wavevectors q are in the reciprocal axes of the conventional cell.", "The remaining notes are on the crystal's structure and ground state.", "The gap in r²SCAN is typically 20 to 30% too narrow, by our tests."], "caution": "Some of these results are doubtful; see the notes after them.", "structure": {"cell": {"a": 7.967}, "sites": [["Ba", "8c", 0.25, 0.25, 0.25], ["Mg", "4a", 0, 0, 0], ["Se", "4b", 0.5, 0.5, 0.5], ["O", "24e", 0.2701, 0, 0]], "relaxed_in": "r²SCAN", "starting_structure": "a calculated one from the Alexandria database"}, "values": {"conductivity_W_per_m_K": 4.2, "isotopically_pure_conductivity_W_per_m_K": 4.2, "conductivity_in_100_nm_grains_W_per_m_K": 3.1, "frequency_below_which_heat_is_carried_in_100_nm_grains_cm-1": {"50%": 80, "90%": 227}, "percent_of_heat_by_the_lowest_three_branches_in_100_nm_grains": 78, "lattice_thermal_diffusivity_mm2_per_s": 1.4, "isochoric_heat_capacity_MJ_per_m3_K": 3.08, "heat_carriers": {"median_free_path_nm": 26, "median_speed_km_per_s": 3.5, "median_lifetime_ps": 6.2, "percent_of_heat_capacity_that_carries_half_the_heat": 0.55}, "frequency_below_which_heat_is_carried_cm-1": {"50%": 72, "90%": 196}, "percent_of_heat_by_frequency_cm-1": {"0 to 50": 15, "50 to 100": 64, "100 to 150": 10, "150 to 200": 2, "200 to 250": 2, "250 to 300": 1, "300 to 350": 0, "350 to 400": 0, "400 to 450": 1, "over 450": 5}, "percent_of_heat_by_branch": {"1": 22, "2": 31, "3": 30, "4": 1, "5": 1, "6": 2, "7 to 30": 11}, "modes_that_carry_the_most_heat": [{"branch": 3, "at": "q = (1/9, 1/9, 1/9)", "equivalent_wavevectors": 8, "frequency_cm-1": 53, "speed_km_per_s": 6.3, "lifetime_ps": 19, "percent_of_heat": 12.7}, {"branch": 2, "at": "q = (2/9, 2/9, 0)", "equivalent_wavevectors": 12, "frequency_cm-1": 53, "speed_km_per_s": 3.8, "lifetime_ps": 24, "percent_of_heat": 6.8}, {"branch": 3, "at": "q = (1/3, 1/9, 1/9)", "equivalent_wavevectors": 24, "frequency_cm-1": 90, "speed_km_per_s": 5.2, "lifetime_ps": 5.3, "percent_of_heat": 5.3}, {"branch": 1, "at": "q = (2/9, 0, 0)", "equivalent_wavevectors": 6, "frequency_cm-1": 38, "speed_km_per_s": 3.9, "lifetime_ps": 28, "percent_of_heat": 5.2}, {"branch": 2, "at": "q = (2/9, 0, 0)", "equivalent_wavevectors": 6, "frequency_cm-1": 38, "speed_km_per_s": 3.9, "lifetime_ps": 28, "percent_of_heat": 5.2}, {"branch": 2, "at": "q = (1/3, 1/9, 1/9)", "equivalent_wavevectors": 24, "frequency_cm-1": 58, "speed_km_per_s": 3.5, "lifetime_ps": 11, "percent_of_heat": 5.0}, {"branch": 3, "at": "q = (2/9, 2/9, 0)", "equivalent_wavevectors": 12, "frequency_cm-1": 80, "speed_km_per_s": 5.5, "lifetime_ps": 7.5, "percent_of_heat": 4.5}, {"branch": 1, "at": "q = (1/3, 1/9, 1/9)", "equivalent_wavevectors": 24, "frequency_cm-1": 52, "speed_km_per_s": 3.6, "lifetime_ps": 6.2, "percent_of_heat": 2.9}], "heat_capacity_weighted_anharmonic_linewidth_percent_of_frequency": 5.4, "cubic_forces_at_classical_thermal_displacements_percent_of_harmonic": 19, "four_phonon_percent_of_heat_carrying_phonons_scattering": 15, "tunnelling_percent_of_conductivity": 10}, "ground_state": {"method": "r²SCAN", "program": "dft", "energy_above_hull_meV_per_atom": 36, "magnetic_order": "none"}, "notes_on_the_results": {"notes": ["The conductivity would be 17% higher without four-phonon scattering, and unchanged in the relaxation-time approximation.", "Our own correction for the longest sound waves, which phono3py's mesh samples poorly, gives 14% of the conductivity.", "The grains' walls are taken to scatter every phonon. The conductivity in grains includes 0.42 W/(m K) of tunnelling, which was calculated again with the walls' scattering added to the modes' widths.", "Tunnelling isn't calculated again for the mean values without four-phonon scattering and with one isotope of each element, but is held at 0.42 W/(m K).", "By the fitted force constants, the lowest optical mode at Γ is 139 cm⁻¹, with 100% of its kinetic energy on Ba; and the lowest mode of the waves that double the cell, at L, is 98 cm⁻¹, moving the atoms mostly across the wavevector, with 70% of its kinetic energy on Ba, 16% on Se and 15% on O. A mode can be low because its atoms are heavy, so these shares needn't show which atom is held most loosely.", "At 600 K its phonons are strongly damped. Heat then also shifts their frequencies, which is left out, and can change the value by a third or more.", "A separate calculation of its harmonic spectrum, by frozen waves, found no imaginary mode at its own wavevectors."]}, "run_times": {"this_property": ["Drawing of randomly displaced supercells: 1 s on 4 vCPUs (AMD EPYC).", "r²SCAN single point, 24 runs: from 6 s (30 atoms, 36 k-points) to 15 s (50 atoms, 16 k-points) on 16 vCPUs (AMD EPYC), summing to 3.7 min.", "r²SCAN single point, 32 runs: from 11 s (30 atoms, 12 k-points) to 29 s (50 atoms, 2×2×2 k-mesh) on 4 vCPUs (AMD EPYC), summing to 11 min.", "r²SCAN DFPT permittivity and Born charges with their ground state (10 atoms, 5×5×5 k-mesh, further k-points of its own for the field's response): 31 s on 4 vCPUs (AMD EPYC).", "phono3py and FourPhonon, phonon Boltzmann transport with three-phonon scattering and randomly sampled four-phonon processes, after a fit of force constants to given forces (10 atoms, 729 three-phonon q-points): 43 s on 16 vCPUs (Intel Xeon).", "Together these used 1.9 vCPU-hours."]}}